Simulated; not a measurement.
{"material": "amorphous Tb₀.₉B₀.₁O₁.₅ on 4H-SiC", "family": "amorphous insulators on GaN and silicon carbide", "design": {"channel": "4H-SiC", "host": "Tb", "guest": "B", "share": 0.1, "nitrogen": 0}, "what": "one periodic stack of amorphous Tb₀.₉B₀.₁O₁.₅ and 4H-SiC(0001), with two interfaces", "formula": "Tb34B4C120H24O69Si120", "method": "Quenched from the melt with the learned potential PET-MAD, and partly relaxed in r²SCAN (our DFT code) with the channel's inner planes held. The barriers use this stack's line-up, HSE06 edges for the channel, and dielectric-dependent PBE0 edges for the vibrating glass. The channel is two mirrored halves, whose backs are capped with hydrogen and face each other across a gap.", "check_against_measurements": {"summary": "Barriers for holes were compared with 18 photoemission values from three groups, mostly of simple oxides on GaN. A change of insulator within one group's values was 0.63 eV off, against 1.03 eV for predicting no change, but among the metal oxides alone it was hardly better than predicting no change. Barriers for electrons failed the same check (1.6 eV off, no better than no change), and oxynitrides, the interface's own dipole and the other properties are unchecked.", "properties": {"barrier for holes": {"bar": "missed, with an error in a change of 0.63 eV, where 0.5 was allowed and predicting no change gives 1.03", "least_change_taken_as_resolved": "0.65 eV"}}, "failed": {"barrier for electrons": "an error in a change of 1.63 eV, against a bar of 0.50 and 1.60 for predicting no change"}}, "known_limit": "Against 12 measured cases on GaN and SiC, ten of this method's conduction edges were within about 0.8 eV, as often high as low. MgO's was about 3 eV too low, and that of an oxide of Al and Ti 1.5 eV too high. So a change in the barrier for electrons between insulators was no better than predicting none. Where our DFT code holds a lanthanide's 4f shell in the core, it uses pslibrary's PAW files with an added f projector. That projector was set by agreement with VASP, so a repeat in VASP isn't wholly independent.", "caveats": ["The learned potential treated Tb as Y. DFT has Tb with its 4f shell in the core, so the edges leave out any 4f levels.", "By our own rule, a cell is partly crystallised if its cations' strongest Bragg peak is over half a perfect crystal's. Glassy ones have 0.15 to 0.4 of it, and some lie between.", "The hybrid's gaps of these glasses can miss those of real films by about 2 eV either way. Silica's is 9.9 eV against a measured 8.9 (Afanas'ev and Stesmans, 2000), and MgO's barriers on GaN are 2.3 eV for holes and 0.1 for electrons, against a measured 1.2 and 2.8 (Supardan and colleagues, 2019)."], "quench_ps": 14.1, "partly_crystallised": false, "strongest_bragg_peak_of_the_cations": 0.322, "barriers_ev": {"electrons": -0.42, "holes": 3.026}, "r2scan_gap_at_one_k_point_ev": 2.08, "largest_force_left_ev_angstrom": 0.079, "structure_from_learned_potential": {"lattice_angstrom": [[9.228, 5.328, 0.0], [-9.228, 5.328, 0.0], [0.0, 0.0, 45.066]], "sites_fractional": [["Si", 0.0045, 0.5043, 0.6087], ["Si", 0.1729, 0.8382, 0.6074], ["Si", 0.0093, 0.0076, 0.6085], ["Si", 0.1735, 0.3379, 0.6078], ["Si", 0.3365, 0.669, 0.6099], ["Si", 0.3387, 0.1732, 0.6074], ["Si", 0.5067, 0.5038, 0.6087], ["Si", 0.6713, 0.8352, 0.608], ["Si", 0.5063, 0.0024, 0.6084], ["Si", 0.6704, 0.3351, 0.6092], ["Si", 0.8408, 0.6728, 0.6079], ["Si", 0.8411, 0.1721, 0.6095], ["C", 0.1707, 0.6696, 0.5945], ["C", 0.34, 0.005, 0.5943], ["C", 0.1723, 0.1717, 0.5935], ["C", 0.3397, 0.5046, 0.5947], ["C", 0.5035, 0.835, 0.5946], ["C", 0.5061, 0.3375, 0.5941], ["C", 0.6722, 0.6695, 0.5942], ["C", 0.8386, 0.0041, 0.595], ["C", 0.6724, 0.1697, 0.595], ["C", 0.8367, 0.5028, 0.5949], ["C", 0.0059, 0.8385, 0.594], ["C", 0.0052, 0.3377, 0.5946], ["Si", 0.1673, 0.6668, 0.5525], ["Si", 0.3345, 0.0008, 0.5523], ["Si", 0.1674, 0.1674, 0.552], ["Si", 0.3345, 0.501, 0.5526], ["Si", 0.5003, 0.8334, 0.5526], ["Si", 0.5011, 0.3342, 0.5524], ["Si", 0.6673, 0.6669, 0.5523], ["Si", 0.8341, 0.0009, 0.5527], ["Si", 0.6677, 0.1671, 0.5527], ["Si", 0.8336, 0.5003, 0.5526], ["Si", 0.0007, 0.8341, 0.5522], ["Si", 0.0006, 0.334, 0.5526], ["C", 0.1667, 0.5, 0.5384], ["C", 0.3333, 0.8333, 0.5384], ["C", 0.1667, 1.0, 0.5384], ["C", 0.3333, 0.3333, 0.5384], ["C", 0.5, 0.6667, 0.5384], ["C", 0.5, 0.1667, 0.5384], ["C", 0.6667, 0.5, 0.5384], ["C", 0.8333, 0.8333, 0.5384], ["C", 0.6667, 1.0, 0.5384], ["C", 0.8333, 0.3333, 0.5384], ["C", 0.0, 0.6667, 0.5384], ["C", 0.0, 0.1667, 0.5384], ["Si", 0.1667, 0.5, 0.4963], ["Si", 0.3333, 0.8333, 0.4963], ["Si", 0.1667, 1.0, 0.4963], ["Si", 0.3333, 0.3333, 0.4963], ["Si", 0.5, 0.6667, 0.4963], ["Si", 0.5, 0.1667, 0.4963], ["Si", 0.6667, 0.5, 0.4963], ["Si", 0.8333, 0.8333, 0.4963], ["Si", 0.6667, 1.0, 0.4963], ["Si", 0.8333, 0.3333, 0.4963], ["Si", 0.0, 0.6667, 0.4963], ["Si", 0.0, 0.1667, 0.4963], ["C", 0.1667, 0.6667, 0.4824], ["C", 0.3333, 0.0, 0.4824], ["C", 0.1667, 0.1667, 0.4824], ["C", 0.3333, 0.5, 0.4824], ["C", 0.5, 0.8333, 0.4824], ["C", 0.5, 0.3333, 0.4824], ["C", 0.6667, 0.6667, 0.4824], ["C", 0.8333, 0.0, 0.4824], ["C", 0.6667, 0.1667, 0.4824], ["C", 0.8333, 0.5, 0.4824], ["C", 0.0, 0.8333, 0.4824], ["C", 0.0, 0.3333, 0.4824], ["Si", 0.1667, 0.6667, 0.4405], ["Si", 0.3333, 0.0, 0.4405], ["Si", 0.1667, 0.1667, 0.4405], ["Si", 0.3333, 0.5, 0.4405], ["Si", 0.5, 0.8333, 0.4405], ["Si", 0.5, 0.3333, 0.4405], ["Si", 0.6667, 0.6667, 0.4405], ["Si", 0.8333, 0.0, 0.4405], ["Si", 0.6667, 0.1667, 0.4405], ["Si", 0.8333, 0.5, 0.4405], ["Si", 0.0, 0.8333, 0.4405], ["Si", 0.0, 0.3333, 0.4405], ["C", 1.0, 0.5, 0.4266], ["C", 0.1667, 0.8333, 0.4266], ["C", 0.0, 0.0, 0.4266], ["C", 0.1667, 0.3333, 0.4266], ["C", 0.3333, 0.6667, 0.4266], ["C", 0.3333, 0.1667, 0.4266], ["C", 0.5, 0.5, 0.4266], ["C", 0.6667, 0.8333, 0.4266], ["C", 0.5, 1.0, 0.4266], ["C", 0.6667, 0.3333, 0.4266], ["C", 0.8333, 0.6667, 0.4266], ["C", 0.8333, 0.1667, 0.4266], ["Si", 1.0, 0.5, 0.3846], ["Si", 0.1667, 0.8333, 0.3846], ["Si", 0.0, 0.0, 0.3846], ["Si", 0.1667, 0.3333, 0.3846], ["Si", 0.3333, 0.6667, 0.3846], ["Si", 0.3333, 0.1667, 0.3846], ["Si", 0.5, 0.5, 0.3846], ["Si", 0.6667, 0.8333, 0.3846], ["Si", 0.5, 1.0, 0.3846], ["Si", 0.6667, 0.3333, 0.3846], ["Si", 0.8333, 0.6667, 0.3846], ["Si", 0.8333, 0.1667, 0.3846], ["C", 0.1667, 0.6667, 0.3706], ["C", 0.3333, 0.0, 0.3706], ["C", 0.1667, 0.1667, 0.3706], ["C", 0.3333, 0.5, 0.3706], ["C", 0.5, 0.8333, 0.3706], ["C", 0.5, 0.3333, 0.3706], ["C", 0.6667, 0.6667, 0.3706], ["C", 0.8333, 0.0, 0.3706], ["C", 0.6667, 0.1667, 0.3706], ["C", 0.8333, 0.5, 0.3706], ["C", 0.0, 0.8333, 0.3706], ["C", 0.0, 0.3333, 0.3706], ["H", 0.1667, 0.6667, 0.3469], ["H", 0.3333, 0.0, 0.3469], ["H", 0.1667, 0.1667, 0.3469], ["H", 0.3333, 0.5, 0.3469], ["H", 0.5, 0.8333, 0.3469], ["H", 0.5, 0.3333, 0.3469], ["H", 0.6667, 0.6667, 0.3469], ["H", 0.8333, 0.0, 0.3469], ["H", 0.6667, 0.1667, 0.3469], ["H", 0.8333, 0.5, 0.3469], ["H", 0.0, 0.8333, 0.3469], ["H", 0.0, 0.3333, 0.3469], ["Si", 0.0001, 0.4987, 0.9995], ["Si", 0.154, 0.8278, 0.001], ["Si", 0.9986, 0.0034, 0.9991], ["Si", 0.1699, 0.3339, 0.0003], ["Si", 0.329, 0.6757, 0.0015], ["Si", 0.3303, 0.1614, 0.999], ["Si", 0.4971, 0.5052, 0.9978], ["Si", 0.6654, 0.8384, 0.9996], ["Si", 0.5, 0.0032, 0.0009], ["Si", 0.6655, 0.3377, 0.9972], ["Si", 0.8318, 0.6727, 0.9993], ["Si", 0.8326, 0.1701, 0.0002], ["C", 0.1602, 0.6657, 0.0151], ["C", 0.3289, 0.9963, 0.0136], ["C", 0.1676, 0.1668, 0.0138], ["C", 0.3329, 0.5056, 0.0133], ["C", 0.5005, 0.8377, 0.0146], ["C", 0.497, 0.3353, 0.0116], ["C", 0.6635, 0.6689, 0.0128], ["C", 0.8319, 0.003, 0.0138], ["C", 0.6659, 0.1719, 0.0134], ["C", 0.8327, 0.5031, 0.0124], ["C", 0.9946, 0.8363, 0.0146], ["C", 0.0015, 0.3337, 0.0138], ["Si", 0.1651, 0.6661, 0.0563], ["Si", 0.3324, 0.9994, 0.0557], ["Si", 0.1668, 0.1664, 0.0556], ["Si", 0.3336, 0.5009, 0.0555], ["Si", 0.5006, 0.8343, 0.0562], ["Si", 0.4996, 0.3339, 0.0547], ["Si", 0.666, 0.6668, 0.0553], ["Si", 0.8331, 0.0004, 0.0556], ["Si", 0.6667, 0.168, 0.0555], ["Si", 0.8332, 0.5006, 0.055], ["Si", 0.9988, 0.8338, 0.056], ["Si", 0.0004, 0.3334, 0.0557], ["C", 0.1667, 0.5, 0.0697], ["C", 0.3333, 0.8333, 0.0697], ["C", 0.1667, 1.0, 0.0697], ["C", 0.3333, 0.3333, 0.0697], ["C", 0.5, 0.6667, 0.0697], ["C", 0.5, 0.1667, 0.0697], ["C", 0.6667, 0.5, 0.0697], ["C", 0.8333, 0.8333, 0.0697], ["C", 0.6667, 1.0, 0.0697], ["C", 0.8333, 0.3333, 0.0697], ["C", 0.0, 0.6667, 0.0697], ["C", 0.0, 0.1667, 0.0697], ["Si", 0.1667, 0.5, 0.1117], ["Si", 0.3333, 0.8333, 0.1117], ["Si", 0.1667, 1.0, 0.1117], ["Si", 0.3333, 0.3333, 0.1117], ["Si", 0.5, 0.6667, 0.1117], ["Si", 0.5, 0.1667, 0.1117], ["Si", 0.6667, 0.5, 0.1117], ["Si", 0.8333, 0.8333, 0.1117], ["Si", 0.6667, 1.0, 0.1117], ["Si", 0.8333, 0.3333, 0.1117], ["Si", 0.0, 0.6667, 0.1117], ["Si", 0.0, 0.1667, 0.1117], ["C", 0.1667, 0.6667, 0.1257], ["C", 0.3333, 0.0, 0.1257], ["C", 0.1667, 0.1667, 0.1257], ["C", 0.3333, 0.5, 0.1257], ["C", 0.5, 0.8333, 0.1257], ["C", 0.5, 0.3333, 0.1257], ["C", 0.6667, 0.6667, 0.1257], ["C", 0.8333, 0.0, 0.1257], ["C", 0.6667, 0.1667, 0.1257], ["C", 0.8333, 0.5, 0.1257], ["C", 0.0, 0.8333, 0.1257], ["C", 0.0, 0.3333, 0.1257], ["Si", 0.1667, 0.6667, 0.1676], ["Si", 0.3333, 0.0, 0.1676], ["Si", 0.1667, 0.1667, 0.1676], ["Si", 0.3333, 0.5, 0.1676], ["Si", 0.5, 0.8333, 0.1676], ["Si", 0.5, 0.3333, 0.1676], ["Si", 0.6667, 0.6667, 0.1676], ["Si", 0.8333, 0.0, 0.1676], ["Si", 0.6667, 0.1667, 0.1676], ["Si", 0.8333, 0.5, 0.1676], ["Si", 0.0, 0.8333, 0.1676], ["Si", 0.0, 0.3333, 0.1676], ["C", 1.0, 0.5, 0.1815], ["C", 0.1667, 0.8333, 0.1815], ["C", 0.0, 0.0, 0.1815], ["C", 0.1667, 0.3333, 0.1815], ["C", 0.3333, 0.6667, 0.1815], ["C", 0.3333, 0.1667, 0.1815], ["C", 0.5, 0.5, 0.1815], ["C", 0.6667, 0.8333, 0.1815], ["C", 0.5, 1.0, 0.1815], ["C", 0.6667, 0.3333, 0.1815], ["C", 0.8333, 0.6667, 0.1815], ["C", 0.8333, 0.1667, 0.1815], ["Si", 1.0, 0.5, 0.2235], ["Si", 0.1667, 0.8333, 0.2235], ["Si", 0.0, 0.0, 0.2235], ["Si", 0.1667, 0.3333, 0.2235], ["Si", 0.3333, 0.6667, 0.2235], ["Si", 0.3333, 0.1667, 0.2235], ["Si", 0.5, 0.5, 0.2235], ["Si", 0.6667, 0.8333, 0.2235], ["Si", 0.5, 1.0, 0.2235], ["Si", 0.6667, 0.3333, 0.2235], ["Si", 0.8333, 0.6667, 0.2235], ["Si", 0.8333, 0.1667, 0.2235], ["C", 0.1667, 0.6667, 0.2375], ["C", 0.3333, 0.0, 0.2375], ["C", 0.1667, 0.1667, 0.2375], ["C", 0.3333, 0.5, 0.2375], ["C", 0.5, 0.8333, 0.2375], ["C", 0.5, 0.3333, 0.2375], ["C", 0.6667, 0.6667, 0.2375], ["C", 0.8333, 0.0, 0.2375], ["C", 0.6667, 0.1667, 0.2375], ["C", 0.8333, 0.5, 0.2375], ["C", 0.0, 0.8333, 0.2375], ["C", 0.0, 0.3333, 0.2375], ["H", 0.1667, 0.6667, 0.2612], ["H", 0.3333, 0.0, 0.2612], ["H", 0.1667, 0.1667, 0.2612], ["H", 0.3333, 0.5, 0.2612], ["H", 0.5, 0.8333, 0.2612], ["H", 0.5, 0.3333, 0.2612], ["H", 0.6667, 0.6667, 0.2612], ["H", 0.8333, 0.0, 0.2612], ["H", 0.6667, 0.1667, 0.2612], ["H", 0.8333, 0.5, 0.2612], ["H", 0.0, 0.8333, 0.2612], ["H", 0.0, 0.3333, 0.2612], ["Tb", 0.9405, 0.7505, 0.8562], ["Tb", 0.8582, 0.8787, 0.6737], ["O", 0.9431, 0.7397, 0.8061], ["O", 0.1793, 0.8453, 0.6438], ["O", 0.6147, 0.1236, 0.8913], ["Tb", 0.3129, 0.5108, 0.7416], ["O", 0.3722, 0.5922, 0.8542], ["O", 0.129, 0.8128, 0.9652], ["O", 0.1836, 0.1809, 0.8972], ["Tb", 0.0404, 0.3625, 0.6765], ["O", 0.8714, 0.0976, 0.9093], ["O", 0.4796, 0.4053, 0.8149], ["O", 0.2538, 0.463, 0.9084], ["Tb", 0.2687, 0.348, 0.8607], ["Tb", 0.5539, 0.343, 0.7387], ["O", 0.8495, 0.6819, 0.6448], ["O", 0.9903, 0.5055, 0.8282], ["O", 0.0323, 0.9267, 0.8906], ["O", 0.7693, 0.4988, 0.8429], ["O", 0.8703, 0.7049, 0.7016], ["O", 0.8062, 0.6525, 0.8988], ["O", 0.5153, 0.5004, 0.6452], ["O", 0.6698, 0.3322, 0.6459], ["Tb", 0.7047, 0.5942, 0.8], ["O", 0.17, 0.8645, 0.7653], ["O", 0.8321, 0.1755, 0.9637], ["O", 0.0003, 0.4856, 0.9631], ["O", 0.0055, 0.5086, 0.6452], ["Tb", 0.9412, 0.7719, 0.7474], ["Tb", 0.6055, 0.6257, 0.8794], ["Tb", 0.1414, 0.7193, 0.8026], ["Tb", 0.6671, 0.0238, 0.9326], ["O", 0.6618, 0.845, 0.9629], ["Tb", 0.8564, 0.8591, 0.9301], ["O", 0.338, 0.6716, 0.6459], ["Tb", 0.8249, 0.0418, 0.7407], ["O", 0.4714, 0.1182, 0.7618], ["O", 0.1803, 0.3405, 0.644], ["B", 0.8464, 0.4319, 0.8346], ["O", 0.5117, 0.6485, 0.7782], ["B", 0.1675, 0.0459, 0.894], ["O", 0.3764, 0.8492, 0.8103], ["B", 0.6199, 0.7814, 0.7675], ["O", 0.3575, 0.3271, 0.7668], ["O", 0.673, 0.8282, 0.6444], ["Tb", 0.5103, 0.7537, 0.8219], ["O", 0.8307, 0.6827, 0.9626], ["Tb", 0.3476, 0.3121, 0.9334], ["O", 0.3925, 0.7115, 0.7207], ["Tb", 0.1561, 0.5708, 0.8781], ["Tb", 0.8991, 0.4035, 0.7405], ["O", 0.8507, 0.1846, 0.6461], ["O", 0.7212, 0.9247, 0.7009], ["O", 0.7525, 0.7944, 0.7633], ["O", 0.6045, 0.9035, 0.7683], ["Tb", 0.3042, 0.9231, 0.9384], ["Tb", 0.232, 0.0873, 0.7463], ["Tb", 0.8458, 0.5177, 0.9358], ["Tb", 0.4257, 0.6606, 0.9331], ["O", 0.5103, 0.0018, 0.6452], ["O", 0.7697, 0.2819, 0.8337], ["B", 0.3575, 0.346, 0.7976], ["Tb", 0.6901, 0.1735, 0.6784], ["O", 0.848, 0.2151, 0.7754], ["O", 0.0467, 0.3066, 0.8546], ["O", 0.3407, 0.1821, 0.6436], ["O", 0.6305, 0.9738, 0.8396], ["O", 0.8716, 0.2254, 0.7109], ["O", 0.1321, 0.517, 0.7734], ["Tb", 0.5045, 0.8082, 0.6779], ["O", 0.5026, 0.0072, 0.9641], ["O", 0.7722, 0.5063, 0.7621], ["O", 0.4768, 0.39, 0.8881], ["O", 0.702, 0.7256, 0.8384], ["O", 0.4974, 0.9986, 0.7012], ["O", 0.9939, 0.0037, 0.9632], ["Tb", 0.3713, 0.8849, 0.7398], ["O", 0.4575, 0.1245, 0.8358], ["Tb", 0.34, 0.3422, 0.6763], ["O", 0.3331, 0.7808, 0.9043], ["Tb", 0.031, 0.3384, 0.8054], ["O", 0.1963, 0.3582, 0.708], ["O", 0.3278, 0.1431, 0.9623], ["Tb", 0.0195, 0.3125, 0.9327], ["O", 0.4847, 0.5111, 0.9606], ["O", 0.3235, 0.705, 0.9662], ["O", 0.1828, 0.329, 0.9639], ["O", 0.1928, 0.8729, 0.7081], ["Tb", 0.6878, 0.5115, 0.6758], ["Tb", 0.8124, 0.1392, 0.8667], ["O", 0.9551, 0.4439, 0.9024], ["Tb", 0.3339, 0.0191, 0.6735], ["O", 0.2241, 0.3052, 0.8103], ["Tb", 0.3887, 0.9315, 0.863], ["O", 0.02, 0.0158, 0.6444], ["O", 0.7107, 0.357, 0.7067], ["O", 0.0498, 0.5324, 0.7077], ["O", 0.2924, 0.0345, 0.8958], ["O", 0.6709, 0.3487, 0.9608], ["O", 0.6313, 0.7993, 0.9072], ["Tb", 0.5846, 0.2858, 0.8655], ["O", 0.1537, 0.762, 0.854], ["Tb", 0.0484, 0.6879, 0.6778], ["Tb", 0.5828, 0.0877, 0.8005], ["O", 0.3593, 0.1868, 0.7076], ["O", 0.0066, 0.0004, 0.7373], ["O", 0.5187, 0.4873, 0.709]]}, "structure_after_r2scan": {"lattice_angstrom": [[9.228, 5.328, 0.0], [-9.228, 5.328, 0.0], [0.0, 0.0, 45.066]], "sites_fractional": [["Si", 0.0024, 0.5006, 0.6086], ["Si", 0.17, 0.8341, 0.6072], ["Si", 0.008, 0.005, 0.6084], ["Si", 0.172, 0.335, 0.6074], ["Si", 0.334, 0.6652, 0.6095], ["Si", 0.3371, 0.1698, 0.607], ["Si", 0.5048, 0.501, 0.6084], ["Si", 0.6707, 0.8324, 0.6078], ["Si", 0.5046, 0.9985, 0.6079], ["Si", 0.6683, 0.3314, 0.6087], ["Si", 0.8391, 0.6695, 0.6077], ["Si", 0.8393, 0.1684, 0.609], ["C", 0.1687, 0.6665, 0.5944], ["C", 0.3379, 0.0014, 0.5944], ["C", 0.1709, 0.169, 0.5934], ["C", 0.3382, 0.5018, 0.5945], ["C", 0.5024, 0.8317, 0.5947], ["C", 0.5044, 0.3348, 0.594], ["C", 0.6709, 0.6668, 0.5942], ["C", 0.8375, 0.0013, 0.5949], ["C", 0.6708, 0.1666, 0.5948], ["C", 0.8352, 0.4998, 0.5949], ["C", 0.0041, 0.8358, 0.5941], ["C", 0.0038, 0.3348, 0.5945], ["Si", 0.1669, 0.6663, 0.5525], ["Si", 0.3342, 0.0002, 0.5523], ["Si", 0.1671, 0.1669, 0.552], ["Si", 0.3343, 0.5005, 0.5525], ["Si", 0.5001, 0.8327, 0.5526], ["Si", 0.5009, 0.3338, 0.5523], ["Si", 0.6672, 0.6664, 0.5523], ["Si", 0.834, 0.0004, 0.5526], ["Si", 0.6674, 0.1666, 0.5526], ["Si", 0.8334, 0.4998, 0.5526], ["Si", 0.0005, 0.8337, 0.5523], ["Si", 0.0005, 0.3335, 0.5525], ["C", 0.1667, 0.5, 0.5384], ["C", 0.3333, 0.8333, 0.5384], ["C", 0.1667, 1.0, 0.5384], ["C", 0.3333, 0.3333, 0.5384], ["C", 0.5, 0.6667, 0.5384], ["C", 0.5, 0.1667, 0.5384], ["C", 0.6667, 0.5, 0.5384], ["C", 0.8333, 0.8333, 0.5384], ["C", 0.6667, 1.0, 0.5384], ["C", 0.8333, 0.3333, 0.5384], ["C", 0.0, 0.6667, 0.5384], ["C", 0.0, 0.1667, 0.5384], ["Si", 0.1667, 0.5, 0.4963], ["Si", 0.3333, 0.8333, 0.4963], ["Si", 0.1667, 1.0, 0.4963], ["Si", 0.3333, 0.3333, 0.4963], ["Si", 0.5, 0.6667, 0.4963], ["Si", 0.5, 0.1667, 0.4963], ["Si", 0.6667, 0.5, 0.4963], ["Si", 0.8333, 0.8333, 0.4963], ["Si", 0.6667, 1.0, 0.4963], ["Si", 0.8333, 0.3333, 0.4963], ["Si", 0.0, 0.6667, 0.4963], ["Si", 0.0, 0.1667, 0.4963], ["C", 0.1667, 0.6667, 0.4824], ["C", 0.3333, 0.0, 0.4824], ["C", 0.1667, 0.1667, 0.4824], ["C", 0.3333, 0.5, 0.4824], ["C", 0.5, 0.8333, 0.4824], ["C", 0.5, 0.3333, 0.4824], ["C", 0.6667, 0.6667, 0.4824], ["C", 0.8333, 0.0, 0.4824], ["C", 0.6667, 0.1667, 0.4824], ["C", 0.8333, 0.5, 0.4824], ["C", 0.0, 0.8333, 0.4824], ["C", 0.0, 0.3333, 0.4824], ["Si", 0.1667, 0.6667, 0.4405], ["Si", 0.3333, 0.0, 0.4405], ["Si", 0.1667, 0.1667, 0.4405], ["Si", 0.3333, 0.5, 0.4405], ["Si", 0.5, 0.8333, 0.4405], ["Si", 0.5, 0.3333, 0.4405], ["Si", 0.6667, 0.6667, 0.4405], ["Si", 0.8333, 0.0, 0.4405], ["Si", 0.6667, 0.1667, 0.4405], ["Si", 0.8333, 0.5, 0.4405], ["Si", 0.0, 0.8333, 0.4405], ["Si", 0.0, 0.3333, 0.4405], ["C", 1.0, 0.5, 0.4266], ["C", 0.1667, 0.8333, 0.4266], ["C", 0.0, 0.0, 0.4266], ["C", 0.1667, 0.3333, 0.4266], ["C", 0.3333, 0.6667, 0.4266], ["C", 0.3333, 0.1667, 0.4266], ["C", 0.5, 0.5, 0.4266], ["C", 0.6667, 0.8333, 0.4266], ["C", 0.5, 1.0, 0.4266], ["C", 0.6667, 0.3333, 0.4266], ["C", 0.8333, 0.6667, 0.4266], ["C", 0.8333, 0.1667, 0.4266], ["Si", 1.0, 0.5, 0.3846], ["Si", 0.1667, 0.8333, 0.3846], ["Si", 0.0, 0.0, 0.3846], ["Si", 0.1667, 0.3333, 0.3846], ["Si", 0.3333, 0.6667, 0.3846], ["Si", 0.3333, 0.1667, 0.3846], ["Si", 0.5, 0.5, 0.3846], ["Si", 0.6667, 0.8333, 0.3846], ["Si", 0.5, 1.0, 0.3846], ["Si", 0.6667, 0.3333, 0.3846], ["Si", 0.8333, 0.6667, 0.3846], ["Si", 0.8333, 0.1667, 0.3846], ["C", 0.1667, 0.6667, 0.3706], ["C", 0.3333, 0.0, 0.3706], ["C", 0.1667, 0.1667, 0.3706], ["C", 0.3333, 0.5, 0.3706], ["C", 0.5, 0.8333, 0.3706], ["C", 0.5, 0.3333, 0.3706], ["C", 0.6667, 0.6667, 0.3706], ["C", 0.8333, 0.0, 0.3706], ["C", 0.6667, 0.1667, 0.3706], ["C", 0.8333, 0.5, 0.3706], ["C", 0.0, 0.8333, 0.3706], ["C", 0.0, 0.3333, 0.3706], ["H", 0.1667, 0.6667, 0.3469], ["H", 0.3333, 0.0, 0.3469], ["H", 0.1667, 0.1667, 0.3469], ["H", 0.3333, 0.5, 0.3469], ["H", 0.5, 0.8333, 0.3469], ["H", 0.5, 0.3333, 0.3469], ["H", 0.6667, 0.6667, 0.3469], ["H", 0.8333, 0.0, 0.3469], ["H", 0.6667, 0.1667, 0.3469], ["H", 0.8333, 0.5, 0.3469], ["H", 0.0, 0.8333, 0.3469], ["H", 0.0, 0.3333, 0.3469], ["Si", 0.9985, 0.4952, 0.9997], ["Si", 0.1509, 0.8236, 0.0011], ["Si", 0.9966, 0.0006, 0.9993], ["Si", 0.1679, 0.331, 0.0005], ["Si", 0.3272, 0.673, 0.0016], ["Si", 0.3274, 0.1568, 0.9993], ["Si", 0.4949, 0.501, 0.9982], ["Si", 0.6633, 0.834, 0.9999], ["Si", 0.4975, 0.9997, 0.0013], ["Si", 0.6621, 0.3332, 0.9976], ["Si", 0.8295, 0.6695, 0.9996], ["Si", 0.8295, 0.1661, 0.0006], ["C", 0.1584, 0.6626, 0.0151], ["C", 0.3265, 0.9924, 0.0138], ["C", 0.1656, 0.1641, 0.0138], ["C", 0.331, 0.5032, 0.0132], ["C", 0.4988, 0.8345, 0.0147], ["C", 0.4945, 0.3315, 0.0118], ["C", 0.6615, 0.6652, 0.013], ["C", 0.8299, 0.9998, 0.0138], ["C", 0.6635, 0.1687, 0.0136], ["C", 0.8308, 0.4999, 0.0122], ["C", 0.9927, 0.8336, 0.0147], ["C", 0.9993, 0.3303, 0.0138], ["Si", 0.1648, 0.6656, 0.0564], ["Si", 0.3318, 0.9985, 0.0558], ["Si", 0.1665, 0.1658, 0.0557], ["Si", 0.3333, 0.5006, 0.0556], ["Si", 0.5003, 0.8337, 0.0562], ["Si", 0.4991, 0.3332, 0.0549], ["Si", 0.6656, 0.6662, 0.0554], ["Si", 0.8328, 0.9998, 0.0557], ["Si", 0.6662, 0.1674, 0.0557], ["Si", 0.833, 0.5001, 0.055], ["Si", 0.9985, 0.8334, 0.056], ["Si", 0.0001, 0.3328, 0.0558], ["C", 0.1667, 0.5, 0.0697], ["C", 0.3333, 0.8333, 0.0697], ["C", 0.1667, 1.0, 0.0697], ["C", 0.3333, 0.3333, 0.0697], ["C", 0.5, 0.6667, 0.0697], ["C", 0.5, 0.1667, 0.0697], ["C", 0.6667, 0.5, 0.0697], ["C", 0.8333, 0.8333, 0.0697], ["C", 0.6667, 1.0, 0.0697], ["C", 0.8333, 0.3333, 0.0697], ["C", 0.0, 0.6667, 0.0697], ["C", 0.0, 0.1667, 0.0697], ["Si", 0.1667, 0.5, 0.1117], ["Si", 0.3333, 0.8333, 0.1117], ["Si", 0.1667, 1.0, 0.1117], ["Si", 0.3333, 0.3333, 0.1117], ["Si", 0.5, 0.6667, 0.1117], ["Si", 0.5, 0.1667, 0.1117], ["Si", 0.6667, 0.5, 0.1117], ["Si", 0.8333, 0.8333, 0.1117], ["Si", 0.6667, 1.0, 0.1117], ["Si", 0.8333, 0.3333, 0.1117], ["Si", 0.0, 0.6667, 0.1117], ["Si", 0.0, 0.1667, 0.1117], ["C", 0.1667, 0.6667, 0.1257], ["C", 0.3333, 0.0, 0.1257], ["C", 0.1667, 0.1667, 0.1257], ["C", 0.3333, 0.5, 0.1257], ["C", 0.5, 0.8333, 0.1257], ["C", 0.5, 0.3333, 0.1257], ["C", 0.6667, 0.6667, 0.1257], ["C", 0.8333, 0.0, 0.1257], ["C", 0.6667, 0.1667, 0.1257], ["C", 0.8333, 0.5, 0.1257], ["C", 0.0, 0.8333, 0.1257], ["C", 0.0, 0.3333, 0.1257], ["Si", 0.1667, 0.6667, 0.1676], ["Si", 0.3333, 0.0, 0.1676], ["Si", 0.1667, 0.1667, 0.1676], ["Si", 0.3333, 0.5, 0.1676], ["Si", 0.5, 0.8333, 0.1676], ["Si", 0.5, 0.3333, 0.1676], ["Si", 0.6667, 0.6667, 0.1676], ["Si", 0.8333, 0.0, 0.1676], ["Si", 0.6667, 0.1667, 0.1676], ["Si", 0.8333, 0.5, 0.1676], ["Si", 0.0, 0.8333, 0.1676], ["Si", 0.0, 0.3333, 0.1676], ["C", 1.0, 0.5, 0.1815], ["C", 0.1667, 0.8333, 0.1815], ["C", 0.0, 0.0, 0.1815], ["C", 0.1667, 0.3333, 0.1815], ["C", 0.3333, 0.6667, 0.1815], ["C", 0.3333, 0.1667, 0.1815], ["C", 0.5, 0.5, 0.1815], ["C", 0.6667, 0.8333, 0.1815], ["C", 0.5, 1.0, 0.1815], ["C", 0.6667, 0.3333, 0.1815], ["C", 0.8333, 0.6667, 0.1815], ["C", 0.8333, 0.1667, 0.1815], ["Si", 1.0, 0.5, 0.2235], ["Si", 0.1667, 0.8333, 0.2235], ["Si", 0.0, 0.0, 0.2235], ["Si", 0.1667, 0.3333, 0.2235], ["Si", 0.3333, 0.6667, 0.2235], ["Si", 0.3333, 0.1667, 0.2235], ["Si", 0.5, 0.5, 0.2235], ["Si", 0.6667, 0.8333, 0.2235], ["Si", 0.5, 1.0, 0.2235], ["Si", 0.6667, 0.3333, 0.2235], ["Si", 0.8333, 0.6667, 0.2235], ["Si", 0.8333, 0.1667, 0.2235], ["C", 0.1667, 0.6667, 0.2375], ["C", 0.3333, 0.0, 0.2375], ["C", 0.1667, 0.1667, 0.2375], ["C", 0.3333, 0.5, 0.2375], ["C", 0.5, 0.8333, 0.2375], ["C", 0.5, 0.3333, 0.2375], ["C", 0.6667, 0.6667, 0.2375], ["C", 0.8333, 0.0, 0.2375], ["C", 0.6667, 0.1667, 0.2375], ["C", 0.8333, 0.5, 0.2375], ["C", 0.0, 0.8333, 0.2375], ["C", 0.0, 0.3333, 0.2375], ["H", 0.1667, 0.6667, 0.2612], ["H", 0.3333, 0.0, 0.2612], ["H", 0.1667, 0.1667, 0.2612], ["H", 0.3333, 0.5, 0.2612], ["H", 0.5, 0.8333, 0.2612], ["H", 0.5, 0.3333, 0.2612], ["H", 0.6667, 0.6667, 0.2612], ["H", 0.8333, 0.0, 0.2612], ["H", 0.6667, 0.1667, 0.2612], ["H", 0.8333, 0.5, 0.2612], ["H", 0.0, 0.8333, 0.2612], ["H", 0.0, 0.3333, 0.2612], ["Tb", 0.9328, 0.7338, 0.8563], ["Tb", 0.8587, 0.8696, 0.6736], ["O", 0.9336, 0.7205, 0.8057], ["O", 0.1728, 0.8368, 0.6437], ["O", 0.6111, 0.1032, 0.8914], ["Tb", 0.3021, 0.4936, 0.7417], ["O", 0.3593, 0.5757, 0.8534], ["O", 0.1217, 0.8038, 0.9653], ["O", 0.1802, 0.1679, 0.8969], ["Tb", 0.0332, 0.3499, 0.6761], ["O", 0.8693, 0.0834, 0.9105], ["O", 0.4602, 0.3927, 0.8166], ["O", 0.2485, 0.4502, 0.9082], ["Tb", 0.2672, 0.3323, 0.8597], ["Tb", 0.5463, 0.329, 0.7382], ["O", 0.8473, 0.6762, 0.6448], ["O", 0.9839, 0.4894, 0.8286], ["O", 0.0288, 0.9145, 0.8898], ["O", 0.7611, 0.4793, 0.8428], ["O", 0.8667, 0.6904, 0.7019], ["O", 0.7997, 0.6412, 0.8987], ["O", 0.5121, 0.4977, 0.6451], ["O", 0.6656, 0.3249, 0.6455], ["Tb", 0.6932, 0.5741, 0.8005], ["O", 0.162, 0.8482, 0.7653], ["O", 0.8268, 0.1695, 0.9641], ["O", 0.9986, 0.48, 0.9631], ["O", 0.0004, 0.5004, 0.6453], ["Tb", 0.932, 0.7553, 0.7481], ["Tb", 0.5987, 0.6146, 0.8801], ["Tb", 0.1351, 0.7017, 0.8025], ["Tb", 0.6622, 0.013, 0.9336], ["O", 0.6594, 0.8374, 0.9631], ["Tb", 0.8543, 0.8535, 0.9305], ["O", 0.3312, 0.6645, 0.6457], ["Tb", 0.8147, 0.0237, 0.7408], ["O", 0.4659, 0.1021, 0.7614], ["O", 0.178, 0.3365, 0.6437], ["B", 0.8404, 0.4139, 0.8352], ["O", 0.5037, 0.6287, 0.7775], ["B", 0.1642, 0.0334, 0.8936], ["O", 0.3716, 0.8381, 0.8107], ["B", 0.6112, 0.7629, 0.7672], ["O", 0.3511, 0.3108, 0.7674], ["O", 0.6744, 0.8252, 0.6443], ["Tb", 0.5015, 0.7354, 0.8212], ["O", 0.8263, 0.6778, 0.9629], ["Tb", 0.3419, 0.3021, 0.9341], ["O", 0.3839, 0.6936, 0.7198], ["Tb", 0.149, 0.5535, 0.8779], ["Tb", 0.8892, 0.3866, 0.7405], ["O", 0.8473, 0.1773, 0.6457], ["O", 0.7143, 0.9049, 0.7016], ["O", 0.7461, 0.7794, 0.7648], ["O", 0.5919, 0.8824, 0.7676], ["Tb", 0.2999, 0.9111, 0.939], ["Tb", 0.2249, 0.07, 0.7451], ["Tb", 0.8413, 0.5102, 0.9369], ["Tb", 0.4192, 0.6483, 0.9337], ["O", 0.5077, 0.9945, 0.6449], ["O", 0.7671, 0.2641, 0.8347], ["B", 0.3432, 0.3261, 0.7979], ["Tb", 0.6842, 0.1642, 0.6775], ["O", 0.8319, 0.197, 0.7758], ["O", 0.0415, 0.2908, 0.855], ["O", 0.3397, 0.1766, 0.6434], ["O", 0.6258, 0.9557, 0.839], ["O", 0.8621, 0.2092, 0.7108], ["O", 0.1264, 0.5012, 0.7743], ["Tb", 0.5005, 0.7967, 0.6772], ["O", 0.4991, 0.0022, 0.9645], ["O", 0.7619, 0.4886, 0.7625], ["O", 0.4731, 0.3779, 0.8889], ["O", 0.6973, 0.7114, 0.8387], ["O", 0.4933, 0.9849, 0.7011], ["O", 0.9926, 0.0021, 0.9633], ["Tb", 0.3672, 0.87, 0.7398], ["O", 0.4575, 0.1159, 0.8367], ["Tb", 0.3357, 0.3338, 0.6756], ["O", 0.3243, 0.7648, 0.9042], ["Tb", 0.0186, 0.3182, 0.8059], ["O", 0.1856, 0.3374, 0.7083], ["O", 0.323, 0.1339, 0.9627], ["Tb", 0.0127, 0.3022, 0.9333], ["O", 0.4822, 0.5038, 0.9609], ["O", 0.3212, 0.7034, 0.9661], ["O", 0.1817, 0.3269, 0.964], ["O", 0.1906, 0.868, 0.7085], ["Tb", 0.6837, 0.5029, 0.6752], ["Tb", 0.8071, 0.1158, 0.8671], ["O", 0.9437, 0.4289, 0.9021], ["Tb", 0.3313, 0.0096, 0.6726], ["O", 0.206, 0.2746, 0.8098], ["Tb", 0.3834, 0.9149, 0.863], ["O", 0.0194, 0.0134, 0.6445], ["O", 0.7071, 0.3472, 0.7064], ["O", 0.0466, 0.5199, 0.7085], ["O", 0.2885, 0.0207, 0.8951], ["O", 0.6644, 0.341, 0.961], ["O", 0.6251, 0.7915, 0.9071], ["Tb", 0.5841, 0.2706, 0.8682], ["O", 0.1477, 0.7469, 0.8535], ["Tb", 0.0453, 0.6776, 0.678], ["Tb", 0.5801, 0.0756, 0.8009], ["O", 0.3569, 0.177, 0.7068], ["O", 0.9968, 0.9826, 0.7366], ["O", 0.5125, 0.4763, 0.709]]}, "definitions": "The barrier for holes is the channel's valence edge less the insulator's, and that for electrons is the insulator's conduction edge less the channel's. By our own rule, the glass's valence edge passes over one filled level for every 20 anions, which in oxides usually puts it 0.2 to 0.7 eV under the highest, and with nitrogen can put it further. Its conduction edge passes over up to as many empty levels that are spread over fewer than ten atoms.", "run_times": ["r²SCAN and HSE06 on the channel's crystal in our DFT code (8 atoms): 8 s on 16 vCPUs (Intel Xeon).", "melt, quench and vibrations of the glass with PET-MAD, 6 runs (100 atoms): 2,449 to 4,213 s each on 4 vCPUs (AMD EPYC).", "r²SCAN relaxation of the glass in our DFT code, 6 runs (100 atoms): 281 to 670 s each on 16 vCPUs (Intel Xeon).", "levels of the glass in our DFT code, once with HSE06 and twice with dielectric-dependent PBE0, 6 runs (100 atoms): 306 to 444 s each on 16 vCPUs (Intel Xeon).", "melt and quench of the insulator on the channel with PET-MAD, 10 runs (275 atoms): 1,214 to 2,626 s each on 16 vCPUs (AMD EPYC).", "r²SCAN relaxation of the stack in our DFT code, 10 runs (371 atoms): 246 to 550 s each on 16 vCPUs (Intel Xeon)."]}